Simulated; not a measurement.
{"material": "amorphous SiO₂/largely crystalline HfO₂ with an oxide layer of 50% Be and 50% Ge", "family": "dipole layers between amorphous silica and largely crystalline hafnia", "design": {"dopant": "Be", "codopant": "Ge", "share": 50}, "added_cations_1e14_per_cm2": {"Be": 3.63, "Ge": 3.63}, "method": "Learned potentials made this structure. NEP89 quenched the two films, and PET-MAD relaxed them, and then, with every mass set to 25 u, melted the middle of the stack at 5000 K, held it at 3200 K for 4.5 ps, cooled it to 1400 K in 9 ps and then to 100 K, and relaxed it. r²SCAN at 500 eV (PAW, Γ point, dipole correction) then relaxed it for up to 12 steps, towards 0.12 eV/Å. Atoms tagged 0 stayed where the potentials put them, and those tagged 2 moved as one body. The undoped stacks' and crystalline oxides' values were calculated beforehand in the DFT code, with the same PAW files. A threshold shift is the vacuum step of a blank, which is the same stack with a layer of HfO₂, less this stack's.", "check_against_measurements": "This method missed its check: for six elements, differences between mean shifts were 0.32 V off, where 0.25 was allowed and predicting no change gives 0.44. That supports a large change's direction, and not its size. The other quantities are unchecked. No measured shift was compared for Be. No measured shift was compared for Ge.", "limits": "There is no silicon channel, gate metal or fixed charge, and the layer was put at the interface by hand. The potentials have no explicit long-range electrostatics. PET-MAD's energies favour large dipoles more than r²SCAN's do, so it probably exaggerates differences between layers. The slab's free faces can set its gap. The melt's height is fixed by an assumed volume for each oxide, which the added thickness mostly repeats.", "note": "This is one small glass. Its step scatters from glass to glass by 0.6 to 1.2 V, depending on the layer, so only the mean of many is a prediction. A state's shares are as the DFT code divides it among the atoms, and another division would give other shares.", "zero_of_the_shifts": "The blank only adds HfO₂ to HfO₂, which should shift nothing, yet its vacuum step lies 0.26 ± 0.05 V from that of the stack with no layer, for an unknown cause. So the zero of these shifts is unsure by about that much, and those from the blank were mostly more negative than the measured ones.", "threshold_shift_of_all_cells_V": {"mean": 0.158, "standard_error": 0.072, "cells": 126, "mean_from_the_stack_with_no_layer": 0.423}, "r2SCAN": {"vacuum_step_hafnia_less_silica_eV": -1.753, "slab_gap_eV": 4.081, "highest_filled_state_shares": {"O": 0.94, "Si": 0.0, "Hf": 0.03, "Ge": 0.01, "Be": 0.01}, "lowest_empty_state_shares": {"O": 0.46, "Si": 0.0, "Hf": 0.52, "Ge": 0.01, "Be": 0.0}, "threshold_shift_V": 0.325, "largest_force_left_eV_per_angstrom": 0.168, "dopants": {"Be": {"effective_coordination_number": 3.15, "oxygen_bond_angstrom": 1.573, "share_of_its_oxygens_on_Si": 0.18, "share_of_its_oxygens_on_Hf": 0.91}, "Ge": {"effective_coordination_number": 4.1, "oxygen_bond_angstrom": 1.77, "share_of_its_oxygens_on_Si": 0.31, "share_of_its_oxygens_on_Hf": 0.69}}, "Si_O_Si_bridges": 42, "oxygens_on_one_Si": 12, "O_O_bonds": 0}, "structure_from_the_learned_potentials": {"cell_angstrom": [10.5, 10.5, 29.0], "elements": "O Si Si Si O O O Si O O O Si Si O Si O Si Si Si O Si O O Si O O O Si Si O O O O O Si O O Si O O Si O O O O Si O O Si O O O O Si O Si O O O Si Si O O Si O O O O O O O O O O O O O O O Hf O O O Hf O O O Hf O O Hf O Hf O O O O Hf O O O Hf O O Hf O O Hf Hf Hf O O O Hf O Hf O O O O O Hf Hf Hf Hf O O O Hf Hf O O Hf O O O Hf Hf Hf O Hf O O O Ge O O Be O O Be O Ge Be O O O Ge Ge Be O O O O", "tags": "00111100000110111001000110100110001110100111110011010100111110001101111012212111111212121221211121122221122121122121221212122111122212221121222111111111111111111111", "positions_angstrom": [[3.377, 3.662, 6.166], [4.443, 4.417, 7.15], [7.323, 6.75, 9.232], [2.161, 3.496, 14.657], [8.147, 5.887, 15.537], [1.895, 7.103, 12.635], [4.053, 10.207, 8.615], [3.452, 9.07, 7.612], [10.32, 10.194, 5.98], [0.429, 7.787, 7.263], [9.6, 4.135, 7.478], [5.241, 8.812, 12.322], [3.838, 9.969, 10.251], [0.727, 4.237, 5.523], [8.705, 2.226, 13.56], [2.377, 4.509, 13.362], [2.417, 8.583, 12.219], [1.226, 7.245, 8.612], [0.24, 4.218, 8.596], [5.145, 4.69, 11.128], [5.361, 7.169, 7.095], [0.87, 9.965, 8.435], [9.397, 2.346, 5.489], [6.722, 5.533, 14.762], [1.006, 1.417, 9.896], [4.699, 8.564, 6.708], [1.315, 4.418, 15.712], [9.644, 3.925, 5.891], [10.428, 0.563, 9.11], [2.883, 8.709, 10.674], [9.416, 10.238, 10.04], [4.219, 6.012, 7.028], [7.773, 5.666, 8.122], [6.551, 6.678, 6.103], [2.083, 1.857, 10.978], [7.257, 1.735, 14.072], [10.114, 3.69, 9.968], [0.819, 9.331, 6.935], [9.498, 0.853, 13.176], [2.749, 7.837, 8.45], [1.814, 3.294, 6.369], [8.339, 7.969, 9.517], [0.305, 5.11, 11.988], [0.112, 6.547, 15.025], [6.835, 5.273, 13.152], [1.861, 5.543, 12.204], [6.019, 4.172, 6.758], [0.948, 5.666, 8.708], [9.534, 8.617, 10.376], [3.146, 0.652, 11.125], [9.992, 1.498, 7.857], [9.07, 3.158, 14.879], [1.41, 1.772, 5.959], [3.822, 4.349, 10.26], [2.364, 9.515, 6.484], [7.235, 5.285, 6.613], [5.476, 7.235, 12.009], [3.156, 2.988, 10.702], [0.406, 7.855, 9.935], [10.336, 3.618, 11.568], [6.157, 5.792, 11.775], [4.112, 3.984, 8.675], [5.928, 7.349, 8.623], [10.37, 1.303, 6.275], [7.283, 5.967, 10.636], [1.016, 2.563, 12.01], [1.483, 3.366, 7.967], [9.329, 8.612, 12.022], [5.274, 9.618, 10.892], [8.945, 3.179, 12.266], [2.732, 5.459, 10.809], [8.346, 4.826, 5.496], [5.199, 1.231, 19.896], [3.436, 5.296, 21.693], [10.435, 0.045, 21.69], [9.039, 1.43, 19.617], [6.934, 7.823, 21.503], [5.178, 9.609, 16.005], [10.373, 5.927, 17.6], [1.857, 10.096, 18.154], [0.82, 8.234, 17.071], [4.12, 4.045, 19.322], [1.833, 0.984, 19.781], [10.436, 3.822, 23.079], [8.643, 6.927, 19.858], [8.684, 2.528, 23.45], [5.899, 7.435, 17.506], [1.685, 1.158, 21.973], [3.771, 8.921, 13.044], [5.184, 7.78, 23.458], [3.436, 3.82, 23.076], [5.174, 8.979, 19.848], [5.187, 1.157, 21.973], [8.465, 4.274, 19.862], [0.048, 9.499, 19.149], [2.945, 5.72, 17.552], [3.434, 2.569, 21.49], [6.738, 10.419, 14.944], [0.252, 0.639, 17.039], [1.689, 4.968, 23.51], [3.435, 0.042, 21.687], [8.685, 6.414, 21.99], [1.684, 2.528, 23.444], [3.584, 0.871, 17.829], [9.853, 4.762, 16.028], [8.686, 10.225, 23.507], [10.436, 5.298, 21.697], [6.818, 7.814, 19.208], [10.434, 9.077, 23.086], [8.977, 10.446, 18.242], [2.6, 10.378, 15.961], [5.185, 2.527, 23.445], [10.428, 2.573, 21.492], [9.436, 7.938, 15.901], [5.186, 4.967, 23.508], [10.407, 7.473, 19.082], [10.426, 7.824, 21.504], [8.682, 7.782, 23.465], [8.742, 8.306, 17.742], [6.934, 2.571, 21.49], [6.258, 9.578, 13.256], [8.685, 1.161, 21.976], [6.478, 4.18, 19.748], [5.187, 6.409, 21.986], [6.937, 3.82, 23.078], [5.472, 1.566, 15.886], [1.592, 6.25, 19.865], [5.743, 6.8, 14.882], [1.79, 6.638, 16.268], [3.435, 9.076, 23.082], [6.937, 5.296, 21.695], [1.686, 10.223, 23.504], [9.956, 3.181, 19.35], [5.184, 10.223, 23.505], [1.682, 7.781, 23.457], [8.687, 4.969, 23.511], [7.455, 2.63, 16.402], [3.446, 2.111, 19.344], [6.935, 9.075, 23.084], [1.556, 3.557, 19.087], [1.685, 6.41, 21.987], [6.936, 0.043, 21.69], [3.433, 7.821, 21.502], [5.74, 6.096, 19.82], [10.154, 9.761, 13.068], [1.28, 9.733, 12.443], [3.594, 3.191, 15.2], [5.02, 2.972, 15.359], [6.215, 4.074, 15.374], [0.139, 9.604, 14.793], [5.857, 10.333, 19.573], [3.342, 7.586, 15.653], [1.092, 0.554, 15.473], [4.177, 0.464, 16.389], [1.292, 2.061, 14.58], [8.127, 8.992, 14.973], [9.251, 3.329, 17.4], [2.598, 5.0, 19.05], [4.991, 7.829, 16.1], [3.742, 8.525, 20.063], [7.242, 9.897, 19.051], [2.713, 8.618, 18.992], [7.96, 0.718, 16.611], [6.588, 3.295, 18.034]]}, "structure_after_r2SCAN": {"cell_angstrom": [10.5, 10.5, 29.0], "elements": "O Si Si Si O O O Si O O O Si Si O Si O Si Si Si O Si O O Si O O O Si Si O O O O O Si O O Si O O Si O O O O Si O O Si O O O O Si O Si O O O Si Si O O Si O O O O O O O O O O O O O O O Hf O O O Hf O O O Hf O O Hf O Hf O O O O Hf O O O Hf O O Hf O O Hf Hf Hf O O O Hf O Hf O O O O O Hf Hf Hf Hf O O O Hf Hf O O Hf O O O Hf Hf Hf O Hf O O O Ge O O Be O O Be O Ge Be O O O Ge Ge Be O O O O", "tags": "00111100000110111001000110100110001110100111110011010100111110001101111012212111111212121221211121122221122121122121221212122111122212221121222111111111111111111111", "positions_angstrom": [[3.377, 3.662, 6.166], [4.443, 4.417, 7.15], [7.346, 6.778, 9.211], [2.617, 3.341, 14.682], [8.576, 5.422, 15.421], [2.268, 6.868, 12.754], [4.053, 10.207, 8.615], [3.452, 9.07, 7.612], [10.32, 10.194, 5.98], [0.429, 7.787, 7.263], [9.6, 4.135, 7.478], [5.321, 8.76, 12.409], [3.882, 9.848, 10.274], [0.727, 4.237, 5.523], [9.134, 2.052, 13.615], [2.728, 4.314, 13.369], [2.54, 8.394, 12.274], [1.226, 7.245, 8.612], [0.24, 4.218, 8.596], [5.224, 4.677, 11.118], [5.361, 7.169, 7.095], [0.87, 9.965, 8.435], [9.397, 2.346, 5.489], [7.113, 5.233, 14.719], [1.017, 1.448, 9.872], [4.699, 8.564, 6.708], [1.769, 4.267, 15.739], [9.644, 3.925, 5.891], [10.428, 0.563, 9.11], [3.057, 8.499, 10.733], [9.412, 10.25, 10.027], [4.219, 6.012, 7.028], [7.773, 5.666, 8.122], [6.551, 6.678, 6.103], [2.186, 1.783, 10.91], [7.715, 1.518, 14.188], [10.177, 3.762, 10.029], [0.819, 9.331, 6.935], [9.952, 0.748, 13.132], [2.749, 7.837, 8.45], [1.814, 3.294, 6.369], [8.376, 7.996, 9.404], [0.474, 5.028, 12.201], [0.544, 6.43, 15.17], [6.987, 5.094, 13.096], [2.069, 5.347, 12.291], [6.019, 4.172, 6.758], [0.948, 5.666, 8.708], [9.537, 8.623, 10.342], [3.023, 0.429, 11.129], [9.992, 1.498, 7.857], [9.594, 2.894, 14.964], [1.41, 1.772, 5.959], [3.925, 4.2, 10.275], [2.364, 9.515, 6.484], [7.235, 5.285, 6.613], [5.56, 7.167, 12.155], [3.46, 2.723, 10.668], [0.422, 7.861, 9.926], [10.491, 3.598, 11.605], [6.254, 5.748, 11.797], [4.112, 3.984, 8.675], [5.928, 7.349, 8.623], [10.37, 1.303, 6.275], [7.333, 6.037, 10.639], [1.237, 2.595, 11.963], [1.483, 3.366, 7.967], [9.254, 8.572, 11.943], [5.325, 9.597, 10.983], [9.162, 3.07, 12.358], [2.728, 5.174, 10.811], [8.346, 4.826, 5.496], [5.762, 0.969, 19.997], [3.99, 5.017, 21.786], [10.988, -0.234, 21.783], [9.552, 1.194, 19.706], [7.488, 7.544, 21.596], [5.751, 9.333, 16.177], [10.982, 5.689, 17.712], [2.375, 9.877, 18.242], [1.441, 8.046, 17.115], [4.656, 3.778, 19.397], [2.364, 0.736, 19.882], [10.989, 3.543, 23.172], [9.205, 6.745, 19.865], [9.237, 2.249, 23.543], [6.428, 7.127, 17.624], [2.239, 0.88, 22.066], [3.846, 8.907, 13.11], [5.738, 7.502, 23.551], [3.99, 3.542, 23.168], [5.677, 8.711, 19.94], [5.74, 0.879, 22.066], [9.014, 4.032, 19.953], [0.52, 9.255, 19.182], [3.467, 5.484, 17.653], [3.987, 2.29, 21.582], [7.158, 10.22, 14.971], [0.801, 0.489, 17.158], [2.243, 4.689, 23.602], [3.989, -0.236, 21.78], [9.239, 6.135, 22.083], [2.238, 2.249, 23.536], [4.163, 0.583, 17.972], [10.284, 4.614, 16.099], [9.239, 9.946, 23.6], [10.99, 5.019, 21.79], [7.323, 7.545, 19.32], [10.988, 8.799, 23.178], [9.457, 10.233, 18.306], [3.144, 10.243, 16.06], [5.739, 2.248, 23.538], [10.981, 2.294, 21.585], [10.223, 8.067, 15.869], [5.739, 4.688, 23.601], [10.996, 7.227, 19.142], [10.98, 7.546, 21.597], [9.236, 7.503, 23.558], [9.283, 8.197, 17.575], [7.488, 2.292, 21.583], [6.39, 9.454, 13.374], [9.238, 0.882, 22.068], [7.03, 3.88, 19.83], [5.741, 6.131, 22.079], [7.49, 3.541, 23.171], [5.877, 1.285, 15.895], [2.148, 5.978, 19.966], [6.281, 6.586, 14.99], [2.329, 6.357, 16.34], [3.989, 8.797, 23.175], [7.491, 5.017, 21.788], [2.24, 9.944, 23.597], [10.48, 2.92, 19.405], [5.738, 9.944, 23.598], [2.236, 7.503, 23.55], [9.241, 4.69, 23.604], [7.98, 2.422, 16.429], [3.985, 1.844, 19.452], [7.489, 8.797, 23.177], [2.092, 3.289, 19.174], [2.239, 6.132, 22.08], [7.49, -0.236, 21.783], [3.987, 7.542, 21.594], [6.29, 5.81, 19.932], [10.119, 9.516, 13.193], [1.215, 9.276, 12.461], [4.058, 3.082, 15.231], [5.46, 2.711, 15.388], [6.644, 3.77, 15.361], [0.698, 9.609, 14.877], [6.37, 10.059, 19.646], [3.878, 7.343, 15.773], [1.647, 0.45, 15.558], [4.705, 0.214, 16.499], [1.793, 1.903, 14.597], [8.881, 8.986, 14.547], [9.737, 3.136, 17.469], [3.137, 4.729, 19.138], [5.527, 7.559, 16.227], [4.236, 8.28, 20.178], [7.767, 9.616, 19.15], [3.149, 8.389, 19.16], [8.428, 0.48, 16.651], [7.119, 3.063, 18.09]]}, "run_times": ["melt and quench of 2 cells with the learned potential PET-MAD, 64 runs (164 atoms): 3,076 to 6,267 s each on 4 vCPUs (AMD EPYC).", "r²SCAN relaxation, 128 runs (164 atoms): 103 to 547 s each on 16 vCPUs (AMD EPYC, Intel Xeon).", "HSE06 single point, 4 runs (164 atoms): 415 to 1,285 s each on 16 vCPUs (AMD EPYC, Intel Xeon)."]}